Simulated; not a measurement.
{"formula": "BiCdO2Cl", "space_group": "P2_1/m", "property": "relaxed structure and ground state", "method": {"name": "vdW-DF-cx", "program": "VASP 6.6.1", "in_general": "The crystal is relaxed with density functional theory in VASP, a plane-wave PAW code, using vdW-DF-cx, a nonlocal van der Waals functional, with spin. DFT starts from a learned potential's guess (PET-MAD or PET-OMat) where that lies near the starting structure, and from the starting structure too where the guess goes far. A few collinear magnetic orders are tried wherever a moment survives, and the relaxation keeps the starting symmetry unless such an order lowers it. All this is at 0 K, for perfectly ordered crystals, without zero-point energy, spin–orbit coupling or a Hubbard U. VASP gives the energies, forces and stresses, and our own optimiser moves the atoms and the cell, with the stress corrected for the finite cutoff.", "caveats": ["Spin–orbit coupling, which is left out, may narrow this gap. In our tests on 266 insulators with bismuth, pooled over methods from PBE and r²SCAN to hybrids and G₀W₀, it took 0.45 eV off the gap in the median, and up to 1.7."]}, "structure": {"cell": {"a": 6.036, "b": 4.175, "c": 7.547, "beta": 100.83}, "sites": [["Bi", "2e", 0.1955, 0.25, 0.4049], ["Cd", "2e", 0.1581, 0.25, 0.9039], ["O", "2e", 0.9523, 0.25, 0.5917], ["O", "2e", 0.9864, 0.25, 0.1452], ["Cl", "2e", 0.5406, 0.25, 0.8116]], "relaxed_in": "vdW-DF-cx", "starting_structure": "a measured one from the Crystallography Open Database", "before_relaxation": {"space_group": "P2_1/m", "cell": {"a": 6.059, "b": 4.14, "c": 7.588, "beta": 101.53}, "sites": [["Bi", "2e", 0.1899, 0.25, 0.4046], ["Cd", "2e", 0.1637, 0.25, 0.9092], ["O", "2e", 0.945, 0.25, 0.6], ["O", "2e", 0.987, 0.25, 0.136], ["Cl", "2e", 0.536, 0.25, 0.8182]]}}, "values": {"volume_Å3_per_atom": 18.68, "density_g_per_cm3": 6.91, "formation_energy_eV_per_atom": -1.29, "band_gap_eV": 3.03, "least_direct_gap_eV": 3.15, "magnetic_order": "none"}, "measured": ["Measured at 293 K: a = 6.059 Å, b = 4.140 Å, c = 7.588 Å and β = 101.53° (Kirik et al., Acta Crystallographica C, 2001; COD 2012362). The relaxed volume is 0.2% larger. In the measured cell, the relaxed fractional coordinates put every atom within 0.09 Å of its measured place."], "notes_on_the_results": {"notes": ["Relaxed BiCdO₂Cl: space group P2_1/m, 10 atoms in the primitive cell, 18.68 Å³ per atom, 6.91 g/cm³", "Neighbours: Bi has 4 O (1 at 2.12, 1 at 2.22 and 2 at 2.27 Å) and 3 Cl (2 at 3.25 and 1 at 3.37 Å). Cd has 4 O (1 at 2.26, 2 at 2.27 and 1 at 2.45 Å) and 3 Cl (1 at 2.53 and 2 at 3.29 Å) [1 more Cl at 3.66 Å]. O1 has 3 Bi (1 at 2.22 and 2 at 2.27 Å) and 1 Cd at 2.45 Å. O2 has 1 Bi at 2.12 Å and 3 Cd (1 at 2.26 and 2 at 2.27 Å). Cl has 3 Cd (1 at 2.53 and 2 at 3.29 Å) and 3 Bi (2 at 3.25 and 1 at 3.37 Å). The shortest Cd–Cd distance is 3.34 Å, Bi–Cd 3.53 Å and Bi–Bi 3.64 Å.", "The strongest bonds, judged by their lengths, form layers, but the longer bonds between those, of which the shortest is Bi–Cl at 3.25 Å, add up to enough for the network to count as three-dimensional. They wouldn't if all were about 0.1 Å longer, so calling it three-dimensional says little about how firmly the layers hold.", "Formation energy: −1.290 eV per atom, from rhombohedral Bi (space group R-3m), hcp Cd (space group P6_3/mmc), O₂ molecules and Cl₂ molecules.", "Magnetism: no moments survive from a start with parallel spins.", "Band gap (vdW-DF-cx): 3.03 eV, indirect, from a point near k = (0.28, 0, 0.25) to the zone-boundary point k = (0, 0, 0.5). The least direct gap is 3.15 eV, at the zone-boundary point k = (0, 0, 0.5). Spin–orbit coupling, which is left out, may narrow this gap. In our tests on 266 insulators with bismuth, pooled over methods from PBE and r²SCAN to hybrids and G₀W₀, it took 0.45 eV off the gap in the median, and up to 1.7. Here k is in the reciprocal axes of the conventional cell."]}, "run_times": {"this_calculation": ["VASP, vdW-DF-cx single point (10 atoms, 32 k-points, spin-polarised, light settings): 67 s on 16 vCPUs (Intel Xeon).", "The learned potential PET-OMat, finite-difference Hessian to precondition DFT's relaxation, 2 runs (10 atoms): 11 to 12 s each on 4 vCPUs (Intel Xeon).", "VASP, vdW-DF-cx relaxation, 2 runs (10 atoms): 3.3 min (100 k-points, 3 steps) and 4.9 min (32 k-points, 4 steps) on 16 vCPUs.", "VASP, vdW-DF-cx single point with band energies (10 atoms, 48 k-points, bands at 206 k-points): 2.4 min on 16 vCPUs (AMD EPYC).", "Together these used 3.2 vCPU-hours."]}}